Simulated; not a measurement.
{"formula": "Ca2Ni3Ir", "space_group": "R-3m", "property": "relaxed structure and formation energy", "method": {"name": "r²SCAN", "program": "dft", "known_error": "On magnetic metals in our tests, it missed measured formation enthalpies by 0.08 eV per atom and volumes by 2% on average. Its competing phases and elements may have used any of our builds. Put on one zero, their energies agreed within 0.13 meV per atom in nine of ten, but about one magnetic run in fifty ended in another state."}, "notes": ["A learned potential took the relaxation's first steps, and DFT finished it. No distortion of lower symmetry was looked for, except any that an order of spins or orbitals brings, so the crystal may be unstable against one.", "The values with spin–orbit coupling rest on a further run, with no atom moved and the spins started along c. All the others leave it out.", "The hull is built from a list of measured and predicted phases of these elements, in the same method. Most of those were relaxed by a learned potential and then loosely by DFT, which in a few left the potential's cell as it was.", "In our tests the cohesive energies of 22 transition metals missed by 0.4 eV per atom on average, and a compound carries its elements' errors in proportion.", "The states at the Fermi level are averaged over about 0.1 eV.", "The formation energy is relative to fcc Ca, ferromagnetic fcc Ni and fcc Ir.", "Our list of phases has no other structure of this formula, so none was compared."], "caution": "Some of these results are doubtful; see the notes after them.", "structure": {"cell": {"a": 5.077, "c": 12.621}, "sites": [["Ca", "6c", 0, 0, 0.3746], ["Ni", "9d", 0.5, 0, 0.5], ["Ir", "3a", 0, 0, 0]], "relaxed_in": "r²SCAN", "before_relaxation": {"source": "a calculated one from the Alexandria database", "space_group": "R-3m", "cell": {"a": 5.134, "c": 12.726}, "sites": [["Ca", "6c", 0, 0, 0.3745], ["Ni", "9d", 0.5, 0, 0.5], ["Ir", "3a", 0, 0, 0]]}}, "values": {"formation_energy_eV_per_atom": -0.276, "energy_above_hull_meV_per_atom": 0, "cohesive_energy_eV_per_atom": 4.48, "band_gap_eV": 0.0, "states_at_fermi_level_per_eV_per_atom": 0.52, "unenhanced_sommerfeld_coefficient_mJ_per_K2_per_mol_of_atoms": 1.23, "density_g_per_cm3": 7.93, "volume_Å3_per_atom": 15.65, "magnetic_order": "ferromagnetic", "kind_of_order_is_decided_in_this_method": false, "net_moment_μB_per_formula_unit": 0.3, "formation_energy_with_spin_orbit_eV_per_atom": -0.274, "band_gap_with_spin_orbit_eV": 0.0, "dimensions_of_bonding": 3, "is_polar": false, "nearest_neighbours_Å": {"Ni–Ni": 2.54, "Ni–Ir": 2.56, "Ca–Ir": 2.98}, "neighbours": {"Ca": "3 Ir at 2.98 Å, 9 Ni (6 at 2.99 and 3 at 3.01 Å) and 4 Ca (3 at 3.11 and 1 at 3.17 Å)", "Ni": "4 Ni at 2.54 Å, 2 Ir at 2.56 Å and 6 Ca (4 at 2.99 and 2 at 3.01 Å) [icosahedron]", "Ir": "6 Ni at 2.56 Å and 6 Ca at 2.98 Å [icosahedron]"}, "lowest_mixture_of_other_formulas": [{"formula": "CaNi2", "space_group": "Fd-3m", "share_of_atoms": 0.5, "formation_energy_eV_per_atom": -0.121, "structure_is_from": "the Materials Project"}, {"formula": "CaNiIr", "space_group": "P4_122", "share_of_atoms": 0.5, "formation_energy_eV_per_atom": -0.416, "structure_is_from": "our own calculations"}], "energy_above_that_mixture_meV_per_atom": -8}, "notes_on_the_results": {"notes": ["The relaxed crystal is itself among the listed phases, one from Alexandria.", "The magnetic order is undecided, since the lowest states are too close to rank with confidence. DFT often gives a metal weak moments that the real one lacks, so this one's may not be real.", "Its states at the Fermi level have no value with spin–orbit coupling, since the ground state and the further runs with it and without it don't all have the same net moment, which may or may not be the coupling's doing."]}, "run_times": {"relaxation_and_ground_state": ["The learned potential PET-OMat, first guess at the structure, which DFT may not use (6 atoms): 10 s on 4 vCPUs (Intel Xeon).", "r²SCAN single point, 10 runs: from 5 s (6 atoms, 432 k-points, spin-polarised, light settings) to 25 s (12 atoms, 196 k-points, spin-polarised, light settings) on 4 vCPUs, summing to 1.8 min.", "r²SCAN single point, 4 runs: from 4 s (6 atoms, 1,024 k-points) to 38 s (12 atoms, 256 k-points, spin-polarised, light settings) on 16 vCPUs, summing to 74 s.", "r²SCAN relaxation (6 atoms, 432 k-points, spin-polarised, 5 steps): 19 s on 4 vCPUs (Intel Xeon Platinum 8375C).", "r²SCAN single point with band energies (6 atoms, 1,024 k-points, bands at 247 k-points, spin-polarised): 41 s on 4 vCPUs (Intel Xeon 6975P-C).", "r²SCAN single point with density of states (6 atoms, 6×6×6 k-mesh, 12×12×12 k-mesh for the density of states, spin-polarised): 14 s on 4 vCPUs (AMD EPYC).", "r²SCAN+SOC single point with density of states (6 atoms, 6×6×6 k-mesh, 12×12×12 k-mesh for the density of states): 9 s on one H100 GPU.", "Together these used 32 vCPU-minutes and 9 s of an H100."]}}